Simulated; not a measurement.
{"formula": "Na3Sr2TaO6", "space_group": "C2/m", "property": "effective masses", "method": {"name": "r²SCAN without spin–orbit coupling or phonons, as the bare bands' conductivity masses, averaged over each edge's carriers at 300 K", "program": "The DFT code and BoltzTraP2 26.3.1", "known_error": "We have no test on bands as narrow as its holes', whose masses depend strongly on the functional, and whose real carriers often hop as small polarons, while in our tests the electrons' masses of 12 semiconductors were 8% off HSE06's."}, "notes": ["A carrier's mass is the harmonic mean over directions.", "The distance to the next band is the least at one k-point, among the states within 0.1 eV of the edge.", "Coordinates of k are in the reciprocal axes of the conventional cell.", "The remaining notes are on the crystal's structure and ground state.", "In a wide-gap oxide of Ti, V, Nb, Ta, Mo or W, the gap in r²SCAN is typically 0 to 15% below the measured edge of absorption, by our tests."], "values": {"electron_mass_mₑ": 0.54, "electron_masses_by_direction_mₑ": {"at 12° from the normal to the ab plane": 0.41, "along b": 0.63, "at 12° from a": 0.66}, "electron_density_of_states_mass_mₑ": 0.53, "effective_density_of_conduction_states_at_300_K_per_cm3": 9.8e+18, "conduction_bottom_at": "Γ", "distance_to_the_next_conduction_band_eV": 1.0, "hole_mass_mₑ": 4.7, "hole_masses_by_direction_mₑ": {"along a": 3.3, "along b": 3.5, "normal to the ab plane": 18}, "hole_density_of_states_mass_mₑ": 11, "effective_density_of_valence_states_at_300_K_per_cm3": 8.7e+20, "valence_top_at": "zone-boundary point k = (0, 1, 0.5)", "distance_to_the_next_valence_band_eV": 0.03}, "structure": {"cell": {"a": 5.977, "b": 10.498, "c": 5.799, "beta": 109.74}, "sites": [["Na", "2a", 0, 0, 0], ["Na", "4g", 0, 0.3533, 0], ["Sr", "4h", 0, 0.1683, 0.5], ["Ta", "2d", 0, 0.5, 0.5], ["O", "4i", 0.2863, 0, 0.7046], ["O", "8j", 0.2064, 0.3629, 0.7151]], "relaxed_in": "r²SCAN", "starting_structure": "a calculated one, made by putting other elements into a structure from the Materials Project or the Crystallography Open Database and relaxing it with the learned potential PET-OMat"}, "ground_state": {"method": "r²SCAN", "program": "dft", "energy_above_hull_meV_per_atom": 22, "magnetic_order": "none"}, "run_times": {"this_property": ["r²SCAN single point with band energies (12 atoms, 60 k-points, bands at 94 k-points): 15 s on 4 vCPUs (AMD EPYC).", "r²SCAN single point with band energies, 4 runs (12 atoms, 60 k-points): from 7 s to 14 s (both of those: bands at 320 k-points) on 16 vCPUs (AMD EPYC), summing to 39 s.", "BoltzTraP2, band interpolation and Boltzmann transport (12 atoms, 7 bands, 621 irreducible k-points): 9 s on 4 vCPUs (AMD EPYC).", "Together these used 12 vCPU-minutes."]}}